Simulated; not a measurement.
{"kind": "the pinning of a ferroelectric domain wall by a point defect", "material": "AlN", "phase": "wurtzite (P6₃mc), whose non-polar parent has flat hexagonal layers. That phase is assumed, and needn't be the stable one, nor switch in practice", "condition": "a bulk crystal strained across its polar axis, by −2% in both directions, with c relaxed, as in a film", "wall": "180° wall on (10-10), the zigzag inversion boundary IDB*", "defect": "Mg in place of Al, with a charge of −1", "site": "at (0.333, 0.667, 0) of the non-polar parent's cell", "method": "Plane-wave PAW DFT at 0 K, with no applied field and no zero-point energy, in our DFT code, whose builds are named with the runs below. The main method is r²SCAN+rVV10, on whose forces the structures were relaxed. The periodic cell has 216 sites and two walls, and is 24 Å long. Its vectors are held at the clean cell's, midway through a step. The defect repeats every 9.1 Å along the wall, one to 92 Å², and every energy is for that area. A uniform background balances its charge, with no correction. Its images make a charged sheet, whose field can attract a wall that is more polarisable than a domain. One wall was put at 4 places, 2.6 Å apart. At each, the defect began on its own site, wherever the switching had carried that, and its diffusion wasn't searched. Deep in a domain the defect lies 7.0 Å or more from either wall. Each time DFT relaxed it, the learned potential PET-MAD then relaxed 11 shaken copies, and DFT tried the lowest other forms that it found, and those from the wall's other places, if any. A wall's stated distance leaves out any slide or lean of under a fifth of a step. At its lowest place, the host's moves and any empty site count from a clean cell whose wall lies only about there, which can shift them by 0.1 Å or more. A climbing elastic band joins each place to the next. It began on the clean wall's path, and on another too where PET-MAD found a lower one from other orders of the moving rows. The wall was held flat, so that all the rows of atoms in one plane reverse together, and PET-MAD proposed the band's steps. A wall that moves row by row meets lower barriers. The values in r²SCAN, PBEsol, LDA and HSE06 are single points on the main method's structures, stretched to each one's own lattice, which tend to agree better than separate relaxations would. Our DFT code's energies are on a shifted 2×2×1 k-mesh, at a cutoff of 540 eV (510 in HSE06). Its search for lower electronic states was on for each of those points, which were closed shells, without spin.", "numerical_checks": "For 55 cases in AlN, GaN and ZnO, a cell of 1.5 or 2 times the area, with longer columns, changed 54 bindings by 0.012 eV on average (7% of their mean size, and 0.15 eV at most, though some under 0.04 eV rose by half or more), and one by 0.22 eV, or 46% (GaN's N vacancy with a charge of +3, which took another form in the wider cell). But the barrier through the defect, less the clean wall's, fell in 46 of the 47 that have one, on average by about 100% of its mean size, and in nine enough to change its sign. For three defects in PbTiO₃, at 2.25 times the area, those two changes were 27% and 87%. For six at HfO₂'s Pbca wall, at twice the area, they were 7% and 104%, and for a charged vacancy the second changed sign. At another of HfO₂'s (010) walls three bindings fell by 8 to 38%, most for a charged vacancy that had held the wall partway through a step. So barriers, and such bindings, hold only for the cell that is named. Other walls of fluorites, and the niobates, hadn't been compared so. In 16 cases VASP's bindings on the same structures differed by 4% on average. Three times as many shaken copies changed none of 15 defects in AlN, HfO₂ and PbTiO₃ by over 1 meV, but shakes can miss a lower form altogether. Only fluorites can have had such starts, and the method says if they did. ", "series": ["The 180° wall on (10-10), the zigzag inversion boundary IDB*, in AlN, a bulk crystal strained across its polar axis, by −2% in both directions, with c relaxed, as in a film, with a defect at (0.333, 0.667, 0) of the non-polar parent's cell, in a supercell of 216 sites, changing the defect", "The 180° wall on (10-10), the zigzag inversion boundary IDB*, in AlN, with Mg in place of Al, with a charge of −1, at (0.333, 0.667, 0) of the non-polar parent's cell, changing the biaxial strain"], "lab_check": "No measured barrier or binding energy was found, nor any directly measured wall energy, so those are unchecked. The main method met five of six marks on walls' structure and gap, which were set beforehand. At GaN's (10-10) wall one domain's Ga layers lie 7.5 pm along c from the other's N layers, against a measured 8 ± 1 (7% less), and the wall expands by 4.7 pm, against 0 ± 4, which is the miss (1.7% of the planes' spacing; Labat et al., doi:10.1021/acsnano.5b03857). That plane is lower than (11-20), as is seen. The gap there is unchanged within 0.4%, where luminescence suggests a fall of 0.55% (arXiv:1607.04036). That met its mark only barely, so small changes of a gap shouldn't be trusted. In GaN with 31% Sc, the steps between facing columns are 2% larger for the metals, and 15% smaller for N, than those imaged in a film that its authors modelled at that share (arXiv:2312.08645).", "doubts": ["Some of these results are doubtful; see the notes after them."], "frame": "The wall lies in the xy plane, with the domain A above it and B below, and a step moves it upwards, so that B grows. From the non-polar parent, A's cations are shifted against its anions towards +x, and B's towards −x, and at a 90° wall both towards +z as well. A row is a line of atoms along x.", "meanings": "The binding energy is how far the lowest of the wall's places lies below the defect deep in the domain that it prefers. It's about zero or negative for a defect that repels the wall. The highest climb is the largest rise from any place to a later one as the wall passes, where steps beyond those calculated are taken to have the clean barrier.", "binding_energy_eV": {"r²SCAN+rVV10": 0.052, "r²SCAN": 0.052, "PBEsol": 0.049, "LDA": 0.053, "HSE06": 0.049}, "energy_deep_in_B_less_that_deep_in_A_eV": {"r²SCAN+rVV10": 0.0, "r²SCAN": 0.0, "PBEsol": 0.0, "LDA": 0.0, "HSE06": 0.0}, "clean_wall's_barrier_eV": {"r²SCAN+rVV10": 3.814, "r²SCAN": 3.798, "PBEsol": 3.561, "LDA": 3.702, "HSE06": 3.769}, "barrier_of_the_step_through_the_defect_upwards_and_downwards_eV": {"r²SCAN+rVV10": [3.938, 3.739], "r²SCAN": [3.928, 3.734], "PBEsol": [3.687, 3.494], "LDA": [3.804, 3.605], "HSE06": [3.9, 3.703]}, "highest_climb_to_pass_the_defect_upwards_and_downwards_eV": {"r²SCAN+rVV10": [3.949, 3.943], "r²SCAN": [3.939, 3.925], "PBEsol": [3.689, 3.693], "LDA": [3.82, 3.828], "HSE06": [3.903, 3.899]}, "agreement": "The methods agree on the sign of the defect's binding energy to the wall, and span 8% of the largest value. The methods agree on the sign of the barrier of the step through the defect, as the mean of its two directions, less the clean wall's, and span 91% of the largest value. The methods agree on the sign of the highest climb to pass the defect, in the harder direction, less the clean wall's barrier, and span 11% of the largest value.", "as_the_wall_passes": {"states": ["defect deep in A", "wall 3.5 Å below the defect", "top of band 1", "wall 0.9 Å below the defect", "top of band 2", "wall 1.8 Å above the defect", "top of band 3", "wall 4.4 Å above the defect", "defect deep in B"], "energies_eV": {"r²SCAN+rVV10": [0.0, -0.052, 3.897, -0.046, 3.892, 0.153, 3.826, 0.023, 0.0], "r²SCAN": [0.0, -0.052, 3.883, -0.042, 3.887, 0.152, 3.81, 0.023, 0.0], "PBEsol": [0.0, -0.044, 3.644, -0.049, 3.637, 0.144, 3.575, 0.021, 0.0], "LDA": [0.0, -0.045, 3.774, -0.053, 3.751, 0.146, 3.716, 0.022, 0.0], "HSE06": [0.0, -0.049, 3.853, -0.046, 3.854, 0.151, 3.784, 0.023, 0.0]}}, "in_r²SCAN+rVV10": {"clean_wall_energy_mJ_per_m2": 281, "single_domain": {"lattice_Å": {"a": 3.042, "c": 5.026}, "tensile_stress_GPa": {"a": -10.6, "c": 0.0}, "change_of_polarisation_as_the_wall_passes_by_Berry_phases_µC_per_cm2": 289.3}, "deep_in_A": {"Mg in place of Al": {"distances_to_the_nearest_counter_ions_Å": [1.99, 1.99, 1.99, 2.03, 3.14], "Bader_charge": 1.69}, "furthest_move_of_a_host_atom": "N, by 0.14 Å"}, "deep_in_B": {"Mg in place of Al": {"distances_to_the_nearest_counter_ions_Å": [1.99, 1.99, 1.99, 2.03, 3.14], "Bader_charge": 1.69}, "furthest_move_of_a_host_atom": "N, by 0.14 Å"}, "at_the_lowest_of_the_wall's_places": {"Mg in place of Al": {"distances_to_the_nearest_counter_ions_Å": [1.99, 1.99, 2.0, 2.02, 3.14], "Bader_charge": 1.69}, "furthest_move_of_a_host_atom": "N, by 0.15 Å"}}, "from_the_last_filled_level_to_the_first_empty_one_on_the_k-mesh_deep_in_A_deep_in_B_and_at_the_lowest_place_eV": {"about": "The charged sheet bends the bands across this cell, which can narrow these by 1 eV or more, and in a squat cell its images can widen them. So they're neither the crystal's gap nor a lone defect's level.", "r²SCAN+rVV10": [5.17, 5.17, 5.19], "HSE06": [5.96, 5.96, 5.99], "with_the_walls_and_no_defect": {"r²SCAN+rVV10": 5.82, "HSE06": 6.58}}, "structure_in_r²SCAN+rVV10": {"about": "The atoms within 3.9 Å of the defect at the lowest of the wall's places, in Å from it.", "atoms": ["Mg 0.000 0.000 0.000", "N -0.671 -1.614 0.943", "N -0.671 1.614 0.943", "N -0.679 0.000 -1.886", "N 2.024 0.000 0.004", "Al -0.012 -1.514 -2.608", "Al -0.012 1.514 -2.607", "Al -0.005 -3.035 0.022", "Al -0.005 3.035 0.022", "Al -0.011 -1.531 2.635", "Al -0.011 1.532 2.635", "Al -2.508 0.000 -1.767", "Al 2.522 1.515 0.879", "Al 2.522 -1.515 0.879", "Al -2.513 -1.527 0.887", "Al -2.513 1.528 0.887", "Al 2.532 0.000 -1.751", "N -3.138 0.000 0.005", "N -0.627 -3.041 -1.757", "N -0.627 3.041 -1.757", "N 1.908 -1.520 -2.607", "N 1.908 1.521 -2.607", "N 1.892 -3.041 0.007", "N 1.892 3.042 0.007", "N -0.620 0.000 3.529", "N 1.890 -1.524 2.647", "N 1.890 1.525 2.647"]}, "notes_on_the_results": {"doubts": ["The lowest place is at an end of the range, so a deeper one may lie beyond it."]}, "run_times": ["r²SCAN+rVV10 relaxation of the unit cell in our DFT code, with starts or steps proposed by the learned potential PET-MAD, and its Berry phases, 2 runs (4 atoms): 26 to 32 s each on 8 vCPUs (AMD EPYC).", "r²SCAN+rVV10 relaxations and elastic bands of a clean wall in our DFT code, with starts or steps proposed by the learned potential PET-MAD (36 atoms): 352 s on 8 vCPUs (AMD EPYC).", "r²SCAN+rVV10 single points in our DFT code, with a search for lower electronic states (36 atoms): 25 s on 8 vCPUs (AMD EPYC).", "r²SCAN+rVV10 relaxations and elastic bands of the clean wall in the defect's cell, in our DFT code, with starts or steps proposed by the learned potential PET-MAD (216 atoms): 1,679 s on 16 vCPUs (AMD EPYC).", "r²SCAN+rVV10 relaxations of the defect with the wall at one place, in our DFT code, with starts or steps proposed by the learned potential PET-MAD, 6 runs (216 atoms): 106 to 270 s each on 16 vCPUs (AMD EPYC, Intel Xeon).", "r²SCAN+rVV10 relaxations in our DFT code, where the defect's forms at the wall's places differed, from each other's: 8 s on 16 vCPUs (Intel Xeon).", "r²SCAN+rVV10 elastic bands of one step of the wall, in our DFT code, with starts or steps proposed by the learned potential PET-MAD, 3 runs (216 atoms): 1,113 to 1,799 s each on 16 vCPUs (AMD EPYC, Intel Xeon).", "r²SCAN+rVV10 single points in our DFT code, with a search for lower electronic states, 2 runs (216 atoms): 135 to 1,043 s each on 16 vCPUs (AMD EPYC, Intel Xeon).", "r²SCAN relaxation of the unit cell in our DFT code, with starts or steps proposed by the learned potential PET-MAD, and its Berry phases, 2 runs (4 atoms): 22 to 27 s each on 8 vCPUs (AMD EPYC).", "r²SCAN single points in our DFT code, with a search for lower electronic states, 2 runs (216 atoms): 126 to 790 s each on 16 vCPUs (AMD EPYC, Intel Xeon).", "PBEsol relaxation of the unit cell in our DFT code, with starts or steps proposed by the learned potential PET-MAD, and its Berry phases, 2 runs (4 atoms): 20 to 27 s each on 8 vCPUs (AMD EPYC).", "PBEsol single points in our DFT code, with a search for lower electronic states, 2 runs (216 atoms): 75 to 477 s each on 16 vCPUs (AMD EPYC, Intel Xeon).", "LDA relaxation of the unit cell in our DFT code, with starts or steps proposed by the learned potential PET-MAD, and its Berry phases, 2 runs (4 atoms): 17 to 25 s each on 8 vCPUs (AMD EPYC).", "LDA single points in our DFT code, with a search for lower electronic states, 2 runs (216 atoms): 83 to 480 s each on 16 vCPUs (AMD EPYC, Intel Xeon).", "HSE06 relaxation of the unit cell in our DFT code, with starts or steps proposed by the learned potential PET-MAD, 2 runs (4 atoms): 19 to 24 s each on 8 vCPUs (AMD EPYC).", "HSE06 single points in our DFT code, with a search for lower electronic states, 2 runs (216 atoms): 1,929 to 6,751 s each on 16 vCPUs (AMD EPYC, Intel Xeon)."]}